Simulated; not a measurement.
{"formula": "PdS", "space_group": "P4_2/m", "property": "core-level shift in X-ray photoemission", "of": {"line": "Pd 3d", "reference": "palladium, in space group 225"}, "method": {"name": "r²SCAN without spin–orbit coupling, with a core electron taken out of one atom in a supercell of 32 atoms, and the valence electrons relaxed (ΔSCF). Our own script subtracts the reference crystal's result", "program": "VASP 6.6.1, with our DFT code and pydefect 0.10.1 for a charged supercell's images", "known_error": "In our tests on 31 lines of mostly covalent crystals with a gap and no oxygen or halogen, it missed the measured shifts by 0.3 eV on average, usually too high, and by about 0.9 in diamond, AlN and ZnS, while in ionic oxides most shifts were about 1 eV too high."}, "notes": ["The hole leaves the supercell charged. The screening part includes a correction of +0.13 eV for its periodic images, with the electrons' permittivity of 18.6 to 22.0 that our DFT code gives in r²SCAN.", "Counted from the valence band's top, as the known error's measurements of such crystals are too, a shift tells as much of that top as of the atom's charge. Counted from the Fermi level, as most spectra are, the line would lie higher by up to that top's real distance from the conduction band. The top is r²SCAN's, whose error differs between kinds of state, so a small shift between two crystals with unlike tops may be the functional's.", "The sites of Pd are numbered as the structure lists them, and a value without a site is the mean over its atoms.", "A positive shift is a higher binding energy than the reference's. The initial-state part is from the level's depth in the ground state, and the screening part is positive where the hole is screened less well than in the reference. Satellites, vibrations and surfaces are left out.", "The level's depth is from the crystal's own cell, and the screening part from two runs of the supercell with the same settings, with the hole and without. There the hole's atom is a species of its own, and the others may have softer PAW files.", "The reference was calculated at its measured structure."], "caution": "The crystal's structure or ground state is in some doubt; see the notes after the results.", "structure": {"cell": {"a": 6.474, "c": 6.636}, "sites": [["Pd", "2c", 0, 0.5, 0], ["Pd", "2e", 0, 0, 0.25], ["Pd", "4j", 0.468, 0.2574, 0], ["S", "8k", 0.193, 0.308, 0.2287]], "relaxed_in": "r²SCAN", "starting_structure": "a measured one from the Crystallography Open Database"}, "values": {"binding_energy_from_the_valence_band_top_eV": 336.11, "binding_energy_shift_eV": 1.03, "initial_state_part_eV": 0.11, "screening_part_eV": 0.92, "binding_energy_from_the_valence_band_top_by_site_eV": {"Pd1": 336.02, "Pd2": 336.15, "Pd3": 336.13}, "binding_energy_shift_by_site_eV": {"Pd1": 0.94, "Pd2": 1.07, "Pd3": 1.05}, "initial_state_part_by_site_eV": {"Pd1": -0.08, "Pd2": 0.2, "Pd3": 0.16}, "screening_part_by_site_eV": {"Pd1": 1.02, "Pd2": 0.87, "Pd3": 0.89}, "counted_from": "the valence band's top", "reference_counted_from": "the Fermi level"}, "ground_state": {"method": "r²SCAN", "program": "our DFT code", "energy_above_hull_meV_per_atom": 0, "magnetic_order": "none"}, "notes_on_the_results": {"notes": ["In r²SCAN, whose gaps are usually too narrow, the hole at Pd2 and Pd3 pulls an empty level down to the valence band, and 0.1 electrons fall into it. That makes the energy less sure than usual. If a real hole does so too, its line has satellites, and this is the energy of its best screened part.", "The remaining notes are on the crystal's structure and ground state.", "In r²SCAN, a gap as narrow as this crystal's is often half the real one, or less."]}, "run_times": {"this_property": ["Our DFT code, r²SCAN DFPT permittivity and Born charges with their ground state (16 atoms, 128 k-points, 360-point k-mesh for the field's response in a reduced basis): 3.8 min on 16 vCPUs (AMD EPYC).", "pydefect, image-charge correction: 2 s on 4 vCPUs (Intel Xeon).", "Its runs, timed or not, include those on its reference."]}}